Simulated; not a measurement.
{"formula": "Na2Eu(CO3)F3", "space_group": "Pbca", "property": "relaxed structure and formation energy", "method": {"name": "r²SCAN", "program": "dft", "known_error": "On oxides and halides in our tests, it missed measured formation enthalpies by 0.07 eV per atom and volumes by 1% on average. Its competing phases and elements may have used any of our builds. Put on one zero, their energies agreed within 0.13 meV per atom in nine of ten, but about one magnetic run in fifty ended in another state."}, "notes": ["A learned potential took the relaxation's first steps, and DFT finished it. No distortion of lower symmetry was looked for, except any that an order of spins or orbitals brings, so the crystal may be unstable against one.", "The hull is built from a list of measured and predicted phases of these elements, in the same method. Most of those were relaxed by a learned potential and then loosely by DFT, which in a few left the potential's cell as it was.", "A label such as Na1 counts that element's sites, in the structure's order.", "Our list of phases has no other structure of this formula, so none was compared.", "r²SCAN puts Eu's filled 4f levels too high, which narrows the gap of a compound of divalent Eu or closes it, and its volume can be 5% too small. It also binds trivalent Eu too weakly, by about 0.6 eV for each Eu atom beyond its usual error, in our test against measurement.", "Beside the open 4f shell of trivalent Ce, Eu or Yb, the gap in r²SCAN usually opens at the 4f levels, and was 4 to 8 times too narrow in our tests on five oxides.", "r²SCAN can choose the wrong magnetic order, or give one to a crystal that really has none."], "caution": "Some of these results are doubtful; see the notes after them.", "structure": {"cell": {"a": 6.59, "b": 10.745, "c": 14.116}, "sites": [["Na", "8c", 0.0562, 0.0091, 0.1047], ["Na", "8c", 0.2475, 0.7187, 0.7556], ["Eu", "8c", -0.0036, 0.1851, 0.4837], ["C", "8c", -0.0013, 0.0175, 0.3218], ["O", "8c", 0.0104, 0.5612, 0.7557], ["O", "8c", 0.0431, 0.1332, 0.3115], ["O", "8c", 0.0646, 0.0145, 0.5939], ["F", "8c", 0.1553, 0.6214, 0.4812], ["F", "8c", 0.1891, 0.2164, 0.1036], ["F", "8c", 0.2028, 0.1609, 0.9172]], "relaxed_in": "r²SCAN", "before_relaxation": {"source": "a measured one from the Crystallography Open Database", "space_group": "Pbca", "cell": {"a": 6.596, "b": 10.774, "c": 14.09}, "sites": [["Na", "8c", 0.0541, 0.0097, 0.1074], ["Na", "8c", 0.2439, 0.7209, 0.7557], ["Eu", "8c", 0.0061, 0.1833, 0.4855], ["C", "8c", 0.0008, 0.0157, 0.3229], ["O", "8c", 0.0059, 0.5637, 0.7575], ["O", "8c", 0.0551, 0.1291, 0.3127], ["O", "8c", 0.0693, 0.0136, 0.5924], ["F", "8c", 0.1491, 0.6236, 0.4805], ["F", "8c", 0.1989, 0.2184, 0.103], ["F", "8c", 0.2096, 0.1619, 0.9187]]}}, "values": {"formation_energy_eV_per_atom": -2.762, "energy_above_hull_meV_per_atom": 0, "cohesive_energy_eV_per_atom": 5.07, "band_gap_eV": 0.63, "gap_is_direct": true, "least_direct_gap_eV": 0.63, "density_g_per_cm3": 4.19, "volume_Å3_per_atom": 12.49, "magnetic_order": "ferromagnetic", "kind_of_order_is_decided_in_this_method": false, "net_moment_μB_per_formula_unit": 6.0, "dimensions_of_bonding": 3, "is_polar": false, "nearest_neighbours_Å": {"C–O": 1.26, "Na–F": 2.21, "Na–O": 2.25, "Eu–F": 2.34}, "neighbours": {"Na1": "4 F at 2.21 to 2.52 Å and 2 O at 2.28 and 2.52 Å [1 more O at 3.21 Å]", "Na2": "4 O at 2.25 to 2.66 Å and 2 F at 2.29 and 2.39 Å", "Eu": "6 F at 2.34 to 2.40 Å and 3 O (1 at 2.44, 1 at 2.45 and 1 at 2.51 Å)", "C": "3 O (1 at 1.26, 1 at 1.29 and 1 at 1.31 Å)", "O1": "1 C at 1.26 Å and 3 Na (1 at 2.28, 1 at 2.30 and 1 at 2.43 Å)", "O2": "1 C at 1.29 Å, 2 Na at 2.25 and 2.66 Å and 1 Eu at 2.51 Å", "O3": "1 C at 1.31 Å, 2 Eu at 2.44 and 2.45 Å and 1 Na at 2.52 Å", "F1 and F3": "2 Na at 2.21 to 2.52 Å and 2 Eu at 2.34 to 2.40 Å", "F2": "2 Na at 2.29 and 2.39 Å and 2 Eu at 2.37 and 2.39 Å"}, "shortest_distances_of_other_pairs_Å": {"Na–Na": 3.05, "Eu–Eu": 3.61, "Na–Eu": 3.68}, "lowest_mixture_of_other_formulas": [{"formula": "Na3Eu(CO3)3", "space_group": "Ama2", "share_of_atoms": 0.533, "formation_energy_eV_per_atom": -2.046, "structure_is_from": "the Materials Project"}, {"formula": "NaEuF4", "space_group": "I4_1/amd", "share_of_atoms": 0.4, "formation_energy_eV_per_atom": -3.683, "structure_is_by_analogy": true}, {"formula": "NaF", "space_group": "Fm-3m", "share_of_atoms": 0.067, "formation_energy_eV_per_atom": -2.951, "structure_is_from": "the Materials Project"}], "energy_above_that_mixture_meV_per_atom": -1}, "measured": ["Measured at an unlisted temperature: a = 6.596 Å, b = 10.774 Å and c = 14.090 Å (Mercier and Leblanc, Acta Crystallographica C, 1994; COD 2010336). The relaxed volume is 0.2% smaller. In the measured cell, the relaxed fractional coordinates put every atom within 0.10 Å of its measured place.", "Measured: volume 12.52 Å³/atom (diffraction)."], "notes_on_the_results": {"notes": ["The lowest orders that were compared lie within 1 meV per magnetic atom of each other, so in this method the crystal would order only below about 10 K, if at all, unless other pairs of spins couple more strongly.", "Through its 2 O and 4 F, Na1 shares edges with 2 Na and 4 Eu, and corners with 2 Na (Na–O/F–Na 99 to 110°), 2 Eu and 2 C. Through its 4 O and 2 F, Na2 shares edges with 3 Na and 2 Eu, and corners with 2 Na (Na–O/F–Na 99 to 110°), 2 Eu and 4 C. Through its 3 O and 6 F, Eu shares faces with 2 Eu, edges with 6 Na, 1 Eu and 1 C, and corners with 4 Na and 1 C. Through its 3 O, C shares an edge with 1 Eu, and corners with 6 Na and 1 Eu.", "The formation energy is relative to bcc Na, distorted bcc Eu (antiferromagnetic in r²SCAN), graphite, O₂ molecules and F₂ molecules.", "The relaxed crystal is itself among the listed phases, one from the Materials Project, and the Materials Project or the COD lists a sample in its space group.", "Its Eu has a moment of about 6 μB, which marks it as trivalent, or nearly so. The real trivalent ion has no moment in its ground state, since its orbital moment, which is left out here, cancels its spin. r²SCAN also puts its one empty majority-spin 4f level at or just above the Fermi level, which closes any real gap or makes it far too narrow.", "The magnetic order is undecided, since the lowest states are too close to rank with confidence.", "The band gap is direct, at Γ. Both edges of the gap belong to the majority spin. The conduction bands are as low at the zone-boundary point k = (0.5, 0.5, 0), to within 0.01 eV. Here k is in the reciprocal axes of the conventional cell."]}, "run_times": {"relaxation_and_ground_state": ["The learned potential PET-OMat, first guess at the structure, which DFT may not use (80 atoms): 14 s on 4 vCPUs (Intel Xeon).", "r²SCAN single point, 37 runs (spin-polarised): from 21 s to 3.5 min (both of those: 80 atoms, 24 k-points, light settings) on 16 vCPUs, summing to 66 min.", "r²SCAN relaxation (80 atoms, 24 k-points, spin-polarised, 8 steps): 2.7 min on 16 vCPUs (Intel Xeon).", "r²SCAN single point with band energies, 2 runs (80 atoms, 54 k-points, spin-polarised): 2.4 min (bands at 19 k-points) and 5.0 min (bands at 58 k-points) on 16 vCPUs (Intel Xeon).", "Together these used 20 vCPU-hours."]}}